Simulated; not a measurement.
{"formula": "CaCo2SiP", "space_group": "I4mm", "property": "magnetic moments under pressure", "method": {"name": "r²SCAN, from cells of slightly less and more volume with the shape and atoms relaxed, at 0 K", "program": "dft", "known_error": "In our tests of r²SCAN on three strongly magnetic metals, the net moment's fall with pressure was within 12% of the measured one in two of them, but three times too small in YFe₂, and in 29 crystals whose d ln m/d ln V was 1 or more, another meta-GGA found no magnetic order in half, and typically differed by a factor of two in the rest."}, "notes": ["The remaining notes are on the crystal's structure and ground state.", "r²SCAN puts the magnetic metals Cr, Fe and Co too low in energy beside many of their compounds, so one that has been made can seem unstable, most of all where that element is among its competing phases.", "r²SCAN can give a metal moments that are too large, or that the real one lacks, and can choose the wrong order."], "caution": "The crystal's structure or ground state is in some doubt; see the notes after the results.", "values": {"log_moment_slope_with_log_volume": 5.06, "hydrostatic_bulk_modulus_GPa": 110}, "structure": {"cell": {"a": 3.841, "c": 9.694}, "sites": [["Ca", "2a", 0, 0, 0], ["Co", "4b", 0, 0.5, 0.2443], ["Si", "2a", 0, 0, 0.3658], ["P", "2a", 0, 0, 0.6296]], "relaxed_in": "r²SCAN", "starting_structure": "a calculated one from the Open Quantum Materials Database"}, "ground_state": {"method": "r²SCAN", "program": "dft", "energy_above_hull_meV_per_atom": 21, "magnetic_order": "antiferromagnetic"}, "notes_on_the_results": {"notes": ["With 2% less and more volume (steps of 0.02 in ln V), and the shape and atoms relaxed, in the same magnetic order, the pressure changes by +2.35 and −2.07 GPa, which is a bulk modulus of 110 GPa. Each 1% of volume changes a by 0.29% and c by 0.42%.", "The integral of the spin density's size, which is 0.24 μB per atom, changes by −10.36% when squeezed and by +9.88% when stretched, so d ln m/d ln V is 5.06.", "The remaining notes are on the crystal's structure and ground state.", "In its magnetic order, a distortion strains the crystal by up to 0.9%, which is averaged out in the structure that is given."]}, "run_times": {"this_property": ["r²SCAN relaxation in a fixed cell, 8 runs (10 atoms, 600 k-points, spin-polarised): from 23 s (1 step) to 38 s (4 steps) on 16 vCPUs, summing to 3.9 min."]}}